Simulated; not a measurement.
{"material": "amorphous SiO₂/largely crystalline HfO₂ with an oxide layer of 75% Yb and 25% Sr", "family": "dipole layers between amorphous silica and largely crystalline hafnia", "design": {"dopant": "Yb", "codopant": "Sr", "share": 25}, "added_cations_1e14_per_cm2": {"Sr": 1.81, "Yb": 5.44}, "method": "Learned potentials made this structure. NEP89 quenched the two films, and PET-MAD relaxed them, and then, with every mass set to 25 u, melted the middle of the stack at 5000 K, held it at 3200 K for 4.5 ps, cooled it to 1400 K in 9 ps and then to 100 K, and relaxed it. r²SCAN in VASP at 420 eV (PAW, Γ point, dipole correction) then relaxed it for up to 12 steps, towards 0.12 eV/Å. Atoms tagged 0 stayed where the potentials put them, and those tagged 2 moved as one body. A threshold shift is the vacuum step of a blank, which is the same stack with a layer of HfO₂, less this stack's. The learned potential is poor for open 4f shells, so it melted Lu in place of Yb, and only the DFT relaxation tells the two apart. There Yb is trivalent, with its 4f electrons held in the core, so their levels are left out of the gap. Our DFT code has no PAW file of Eu, Gd or Yb with 4f in the core, so VASP calculated these cells. The undoped ones are our DFT code's.", "check_against_measurements": "This method missed its check: for six elements, differences between mean shifts were 0.32 V off, where 0.25 was allowed and predicting no change gives 0.44. That supports a large change's direction, and not its size. The other quantities are unchecked. Measured with Sr alone, in other stacks: the most negative of five caps of unknown dose (Kirsch et al., Applied Physics Letters, 2008), whose shifts were 0.25 to 0.6 V in size (Sivasubramani et al., VLSI Symposium 2007). No measured shift was compared for Yb.", "limits": "There is no silicon channel, gate metal or fixed charge, and the layer was put at the interface by hand. The potentials have no explicit long-range electrostatics. PET-MAD's energies favour large dipoles more than r²SCAN's do, so it probably exaggerates differences between layers. The slab's free faces can set its gap. The melt's height is fixed by an assumed volume for each oxide, which the added thickness mostly repeats.", "note": "This is one small glass. Its step scatters from glass to glass by 0.6 to 1.2 V, depending on the layer, so only the mean of many is a prediction. A state's shares are of its weight inside VASP's PAW spheres, and another division would give other shares.", "zero_of_the_shifts": "The blank only adds HfO₂ to HfO₂, which should shift nothing, yet its vacuum step lies 0.26 ± 0.05 V from that of the stack with no layer, for an unknown cause. So the zero of these shifts is unsure by about that much, and those from the blank were mostly more negative than the measured ones.", "threshold_shift_of_all_cells_V": {"mean": -0.468, "standard_error": 0.078, "cells": 127, "mean_from_the_stack_with_no_layer": -0.205}, "r2SCAN": {"vacuum_step_hafnia_less_silica_eV": -1.305, "slab_gap_eV": 3.984, "highest_filled_state_shares": {"O": 0.97, "Si": 0.01, "Hf": 0.0, "Yb": 0.0, "Sr": 0.01}, "lowest_empty_state_shares": {"O": 0.14, "Si": 0.0, "Hf": 0.86, "Yb": 0.0, "Sr": 0.0}, "threshold_shift_V": -0.077, "largest_force_left_eV_per_angstrom": 0.089, "dopants": {"Sr": {"effective_coordination_number": 5.48, "oxygen_bond_angstrom": 2.566, "share_of_its_oxygens_on_Si": 1.0, "share_of_its_oxygens_on_Hf": 0.25}, "Yb": {"effective_coordination_number": 5.41, "oxygen_bond_angstrom": 2.203, "share_of_its_oxygens_on_Si": 0.64, "share_of_its_oxygens_on_Hf": 0.57}}, "Si_O_Si_bridges": 37, "oxygens_on_one_Si": 22, "O_O_bonds": 0}, "structure_from_the_learned_potentials": {"cell_angstrom": [10.5, 10.5, 29.0], "elements": "O O O O O O O O Si O Si O O O Si O Si O O Si O Si O O Si Si Si O O O Si O O O Si O Si O O O Si O O O O O O O O Si Si Si Si O Si O O O O Si O O Si O Si O Si O O O Si Si Hf O O Hf Hf O O O O Hf O O O O O Hf O Hf O O O O Hf O O Hf O Hf O Hf O O O O O O Hf O O O O Hf Hf Hf O Hf O O Hf O O O Hf O Hf O O O Hf Hf O O Hf O Hf O O O Hf O Hf O O Yb O Sr O Yb Yb O Yb O O O Yb Yb O O Sr O O", "tags": "0010101011011011001010000001111001010101011010001010001011110011101010112121222212122121111211212112121222112222121121221121221221221121111212111111111111111111111", "positions_angstrom": [[5.346, 7.885, 5.492], [6.791, 5.822, 5.893], [7.939, 4.465, 12.42], [0.037, 2.566, 6.708], [5.719, 5.696, 11.724], [3.437, 4.273, 8.127], [1.328, 4.008, 16.151], [1.665, 0.792, 5.74], [5.162, 1.824, 10.81], [6.097, 0.659, 10.253], [1.586, 2.216, 6.502], [1.239, 6.249, 14.195], [9.64, 0.313, 13.724], [2.336, 8.826, 7.238], [7.267, 10.278, 9.424], [2.025, 3.296, 10.284], [7.77, 0.373, 6.34], [4.191, 5.452, 5.868], [7.258, 4.815, 9.844], [1.474, 7.513, 7.715], [1.677, 0.762, 13.021], [8.383, 5.905, 6.162], [7.542, 0.557, 7.936], [5.347, 9.317, 7.688], [9.937, 8.491, 5.952], [5.214, 8.133, 8.803], [2.143, 9.734, 5.877], [3.368, 4.558, 12.472], [0.811, 8.906, 14.025], [4.2, 7.885, 10.024], [0.709, 0.045, 14.139], [5.153, 6.782, 7.888], [8.458, 3.424, 8.027], [4.182, 1.372, 12.072], [2.932, 2.97, 8.942], [6.01, 3.068, 11.47], [5.375, 6.476, 6.29], [6.996, 5.994, 17.988], [8.534, 5.994, 7.787], [9.037, 10.499, 16.28], [9.028, 3.075, 6.529], [8.567, 10.247, 10.318], [9.974, 5.09, 9.671], [8.937, 9.77, 6.041], [9.981, 6.898, 11.516], [9.098, 7.178, 5.415], [3.725, 9.862, 5.436], [1.899, 6.135, 6.935], [0.943, 3.904, 12.808], [8.52, 4.809, 8.897], [5.018, 6.595, 14.951], [2.922, 4.879, 6.696], [5.168, 9.394, 6.06], [10.449, 7.977, 7.406], [8.426, 0.383, 14.862], [0.84, 8.941, 5.173], [6.664, 8.689, 9.49], [1.026, 0.686, 15.587], [7.249, 9.954, 14.262], [2.026, 4.232, 11.622], [6.382, 10.398, 5.627], [2.355, 1.893, 7.888], [0.377, 6.318, 10.308], [4.268, 2.33, 9.582], [8.418, 3.132, 15.93], [8.192, 1.866, 5.832], [3.211, 1.218, 13.366], [2.261, 3.598, 5.904], [1.239, 7.262, 9.3], [8.988, 4.465, 5.677], [0.411, 7.521, 14.83], [6.756, 4.552, 11.341], [3.966, 2.346, 23.402], [9.427, 2.65, 17.103], [2.677, 4.099, 23.772], [5.72, 7.605, 18.389], [1.301, 4.098, 22.302], [0.179, 9.348, 22.006], [7.958, 5.841, 21.812], [7.953, 9.343, 21.811], [7.058, 3.914, 16.38], [3.963, 9.346, 23.403], [4.0, 3.97, 19.938], [5.432, 5.847, 22.004], [5.117, 7.596, 23.823], [6.811, 4.173, 20.122], [2.705, 9.346, 21.82], [2.261, 4.476, 14.565], [4.503, 7.593, 13.754], [0.394, 4.04, 18.034], [7.896, 1.948, 14.917], [7.923, 7.595, 23.764], [9.258, 0.838, 19.252], [3.961, 2.475, 17.85], [1.3, 7.599, 22.304], [9.312, 3.966, 19.5], [2.672, 0.596, 23.774], [2.657, 9.623, 19.64], [1.784, 7.68, 19.929], [3.969, 5.846, 23.4], [9.553, 5.811, 17.772], [6.552, 4.098, 22.297], [6.923, 0.478, 20.233], [10.364, 7.599, 23.827], [5.119, 4.097, 23.825], [2.675, 7.599, 23.775], [1.289, 2.205, 18.13], [1.464, 4.039, 20.07], [9.212, 9.346, 23.395], [2.709, 5.85, 21.819], [0.181, 2.348, 22.006], [5.428, 9.348, 22.007], [6.469, 5.976, 14.631], [9.213, 2.347, 23.396], [5.572, 0.429, 18.585], [0.037, 0.557, 17.573], [5.115, 0.597, 23.827], [2.772, 2.336, 19.638], [7.922, 0.599, 23.76], [10.362, 0.597, 23.824], [0.318, 7.356, 18.329], [5.284, 7.625, 16.232], [7.924, 4.1, 23.773], [9.328, 7.436, 19.824], [6.545, 0.598, 22.295], [7.955, 2.355, 21.812], [8.406, 9.395, 19.668], [0.184, 5.849, 22.011], [10.366, 4.096, 23.826], [1.506, 0.664, 20.26], [1.298, 0.598, 22.302], [9.213, 5.845, 23.398], [6.626, 2.161, 18.358], [2.05, 10.226, 17.802], [6.547, 7.598, 22.294], [1.595, 5.721, 18.207], [2.867, 5.632, 19.746], [6.756, 7.489, 20.153], [4.4, 6.104, 18.576], [2.707, 2.344, 21.82], [8.197, 5.752, 19.628], [5.429, 2.348, 22.006], [8.058, 2.361, 19.721], [10.14, 9.271, 18.465], [4.984, 0.186, 16.678], [3.984, 6.715, 11.756], [9.348, 7.079, 14.493], [5.821, 3.646, 14.077], [1.742, 5.743, 11.065], [8.059, 5.952, 16.048], [9.722, 5.286, 13.15], [3.732, 0.089, 14.387], [5.481, 4.049, 18.338], [0.613, 7.745, 16.392], [3.249, 2.547, 14.365], [4.02, 5.32, 15.188], [3.046, 1.186, 16.422], [5.346, 9.458, 15.021], [9.131, 4.336, 15.062], [4.427, 8.992, 18.921], [8.724, 8.931, 12.14], [7.015, 9.314, 18.212], [4.046, 0.737, 19.868]]}, "structure_after_r2SCAN": {"cell_angstrom": [10.5, 10.5, 29.0], "elements": "O O O O O O O O Si O Si O O O Si O Si O O Si O Si O O Si Si Si O O O Si O O O Si O Si O O O Si O O O O O O O O Si Si Si Si O Si O O O O Si O O Si O Si O Si O O O Si Si Hf O O Hf Hf O O O O Hf O O O O O Hf O Hf O O O O Hf O O Hf O Hf O Hf O O O O O O Hf O O O O Hf Hf Hf O Hf O O Hf O O O Hf O Hf O O O Hf Hf O O Hf O Hf O O O Hf O Hf O O Yb O Sr O Yb Yb O Yb O O O Yb Yb O O Sr O O", "tags": "0010101011011011001010000001111001010101011010001010001011110011101010112121222212122121111211212112121222112222121121221121221221221121111212111111111111111111111", "positions_angstrom": [[5.346, 7.885, 5.492], [6.791, 5.822, 5.893], [7.918, 4.451, 12.321], [0.037, 2.566, 6.708], [5.65, 5.665, 11.623], [3.437, 4.273, 8.127], [1.282, 3.77, 15.938], [1.665, 0.792, 5.74], [5.185, 1.793, 10.722], [6.12, 0.62, 10.204], [1.586, 2.216, 6.502], [1.338, 6.035, 13.996], [9.666, 0.017, 13.511], [2.336, 8.826, 7.238], [7.297, 10.258, 9.394], [1.98, 3.187, 10.237], [7.77, 0.373, 6.34], [4.191, 5.452, 5.868], [7.228, 4.851, 9.79], [1.474, 7.513, 7.715], [1.704, 0.542, 12.806], [8.383, 5.905, 6.162], [7.542, 0.557, 7.936], [5.347, 9.317, 7.688], [9.937, 8.491, 5.952], [5.214, 8.133, 8.803], [2.143, 9.734, 5.877], [3.385, 4.413, 12.383], [0.912, 8.665, 13.83], [4.186, 7.892, 10.014], [0.746, -0.205, 13.914], [5.153, 6.782, 7.888], [8.458, 3.424, 8.027], [4.198, 1.299, 11.945], [2.932, 2.97, 8.942], [6.023, 3.031, 11.394], [5.375, 6.476, 6.29], [7.082, 5.702, 17.76], [8.534, 5.994, 7.787], [9.106, 10.196, 16.069], [9.028, 3.075, 6.529], [8.61, 10.21, 10.258], [9.99, 5.032, 9.639], [8.937, 9.77, 6.041], [9.998, 6.797, 11.482], [9.098, 7.178, 5.415], [3.725, 9.862, 5.436], [1.899, 6.135, 6.935], [0.958, 3.714, 12.72], [8.52, 4.809, 8.897], [5.042, 6.351, 14.825], [2.922, 4.879, 6.696], [5.168, 9.394, 6.06], [10.449, 7.977, 7.406], [8.472, 0.094, 14.663], [0.84, 8.941, 5.173], [6.678, 8.662, 9.486], [1.071, 0.429, 15.364], [7.275, 9.669, 14.084], [2.029, 4.105, 11.564], [6.382, 10.398, 5.627], [2.355, 1.893, 7.888], [0.398, 6.255, 10.273], [4.299, 2.349, 9.52], [8.455, 2.847, 15.727], [8.192, 1.866, 5.832], [3.214, 1.03, 13.197], [2.261, 3.598, 5.904], [1.252, 7.228, 9.296], [8.988, 4.465, 5.677], [0.518, 7.296, 14.654], [6.715, 4.54, 11.275], [4.096, 2.025, 23.116], [9.449, 2.359, 16.911], [2.807, 3.778, 23.486], [5.817, 7.291, 18.163], [1.43, 3.777, 22.016], [0.308, 9.028, 21.719], [8.088, 5.521, 21.525], [8.083, 9.022, 21.525], [7.092, 3.624, 16.184], [4.093, 9.025, 23.116], [4.093, 3.663, 19.696], [5.561, 5.526, 21.718], [5.247, 7.276, 23.537], [6.92, 3.856, 19.851], [2.834, 9.026, 21.533], [2.297, 4.256, 14.436], [4.493, 7.382, 13.664], [0.461, 3.728, 17.819], [7.935, 1.655, 14.718], [8.052, 7.274, 23.477], [9.35, 0.519, 19.003], [3.965, 2.313, 17.546], [1.43, 7.278, 22.018], [9.395, 3.66, 19.264], [2.802, 0.276, 23.487], [2.774, 9.322, 19.37], [1.896, 7.374, 19.665], [4.098, 5.525, 23.114], [9.638, 5.522, 17.542], [6.682, 3.777, 22.011], [7.046, 0.154, 19.967], [10.493, 7.278, 23.541], [5.249, 3.776, 23.538], [2.804, 7.278, 23.489], [1.356, 1.888, 17.865], [1.564, 3.713, 19.81], [9.341, 9.025, 23.108], [2.838, 5.529, 21.532], [0.311, 2.028, 21.72], [5.557, 9.028, 21.721], [6.488, 5.739, 14.487], [9.343, 2.027, 23.109], [5.711, 0.06, 18.349], [0.117, 0.231, 17.345], [5.244, 0.277, 23.54], [2.868, 2.049, 19.359], [8.051, 0.278, 23.474], [10.491, 0.277, 23.538], [0.425, 7.044, 18.104], [5.334, 7.394, 16.081], [8.054, 3.779, 23.486], [9.439, 7.118, 19.586], [6.674, 0.278, 22.008], [8.085, 2.035, 21.525], [8.516, 9.065, 19.41], [0.314, 5.529, 21.725], [10.496, 3.775, 23.54], [1.629, 0.352, 19.987], [1.428, 0.277, 22.016], [9.343, 5.525, 23.111], [6.675, 1.834, 18.123], [2.139, 9.909, 17.555], [6.677, 7.277, 22.008], [1.668, 5.396, 17.982], [2.966, 5.313, 19.484], [6.884, 7.186, 19.901], [4.504, 5.808, 18.362], [2.836, 2.023, 21.534], [8.302, 5.444, 19.378], [5.558, 2.028, 21.72], [8.149, 2.047, 19.436], [10.216, 8.945, 18.213], [5.02, -0.086, 16.482], [3.885, 6.622, 11.68], [9.444, 6.831, 14.395], [5.827, 3.399, 13.956], [1.748, 5.623, 11.005], [8.124, 5.683, 15.856], [9.759, 5.092, 13.025], [3.788, -0.119, 14.162], [5.56, 3.744, 18.083], [0.798, 7.493, 16.207], [3.23, 2.328, 14.23], [4.048, 5.082, 15.086], [3.087, 0.916, 16.222], [5.359, 9.204, 14.822], [9.148, 4.055, 14.854], [4.566, 8.683, 18.746], [8.534, 8.694, 11.933], [7.127, 8.978, 17.955], [4.145, 0.462, 19.53]]}, "run_times": ["melt and quench of 2 cells with the learned potential PET-MAD, 64 runs (163 atoms): 2,283 to 5,986 s each on 4 vCPUs (AMD EPYC, Intel Xeon).", "r²SCAN relaxation in VASP, 127 runs (163 atoms): 1,312 to 5,011 s each on 16 vCPUs (AMD EPYC, Intel Xeon).", "HSE06 single point in VASP, 4 runs (163 atoms): 970 to 1,998 s each on 16 vCPUs (AMD EPYC)."]}